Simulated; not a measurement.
{"formula": "C8H22Al2F2N2O8P2", "space_group": "P-1", "property": "infrared spectrum", "method": {"name": "r²SCAN+rVV10, from the harmonic vibrations at Γ and the Born charges, with the response to a field in r²SCAN", "program": "dft", "known_error": "In our tests of r²SCAN on 200 measured infrared and Raman lines of 41 crystals, half of the frequencies were within 1.6% and nine in ten within 7%, soft ones worst, but no intensity was compared with a measurement."}, "notes": ["By symmetry, the optical modes are 69Ag, seen in Raman spectra alone; and 66Au, seen in infrared spectra alone.", "Only a few kinds of bond are examined in naming a mode's motion, so it may also stretch others.", "The lines are at their harmonic, transverse frequencies. Stability away from Γ wasn't calculated. Intensities are areas, averaged over directions and for a mole of the formula as it's written. A relative one has the largest as 100, and is null where symmetry forbids the line. Only the main shares of the kinetic energy are given.", "Harmonic stretches of bonds to H lie several per cent above the real ones.", "The remaining notes are on the crystal's structure and ground state.", "The gap in r²SCAN+rVV10 is typically 20 to 30% too narrow, by our tests."], "caution": "Some of these results are doubtful; see the notes after them.", "structure": {"cell": {"a": 4.975, "b": 9.104, "c": 10.513, "alpha": 64.81, "beta": 85.12, "gamma": 77.54}, "sites": [["N", "2i", 0.0476, 0.3635, 0.1926], ["H", "2i", 0.1058, 0.7023, 0.7986], ["H", "2i", -0.0358, 0.1468, 0.4624], ["H", "2i", 0.138, 0.5941, 0.0589], ["H", "2i", 0.1743, 0.2183, 0.5413], ["H", "2i", 0.1958, 0.5169, 0.5449], ["H", "2i", 0.2181, 0.413, 0.929], ["H", "2i", 0.2311, 0.4499, 0.3107], ["H", "2i", 0.2403, 0.2967, 0.1816], ["H", "2i", 0.2342, 0.3872, 0.7258], ["H", "2i", 0.3195, 0.1374, 0.4186], ["H", "2i", 0.3756, 0.5698, 0.6505], ["Al", "2i", 0.2938, 0.8835, 0.1769], ["C", "2i", 0.0114, 0.48, 0.9363], ["C", "2i", 0.0644, 0.3831, 0.3269], ["C", "2i", 0.1362, 0.2105, 0.4441], ["C", "2i", 0.2013, 0.5156, 0.6486], ["P", "2i", 0.2981, 0.8983, 0.8746], ["O", "2i", 0.0186, 0.0513, 0.1413], ["O", "2i", 0.3701, 0.8353, 0.032], ["O", "2i", 0.4031, 0.7628, 0.8262], ["O", "2i", 0.4202, 0.0545, 0.7903], ["F", "2i", 0.23, 0.715, 0.3131]], "relaxed_in": "r²SCAN+rVV10", "starting_structure": "a measured one from the Crystallography Open Database"}, "values": {"infrared_active_lines": 66, "strongest_line_cm-1": 2984, "its_intensity_km_per_mol": 3720, "total_intensity_km_per_mol": 15744, "highest_polar_longitudinal_frequency_cm-1": 3147, "lines": [{"frequency_cm-1": 40, "symmetry": "Ag", "relative_intensity": null, "raman_active": true, "kinetic_energy": "C 36%, F 19%, O 17%"}, {"frequency_cm-1": 52, "symmetry": "Au", "relative_intensity": 0, "raman_active": false, "kinetic_energy": "C 61%, H 32%", "motion": "shifts CH₃ groups"}, {"frequency_cm-1": 57, "symmetry": "Ag", "relative_intensity": null, "raman_active": true, "kinetic_energy": "O 46%, C 18%"}, {"frequency_cm-1": 71, "symmetry": "Ag", "relative_intensity": null, "raman_active": true, "kinetic_energy": "O 42%, C 20%"}, {"frequency_cm-1": 76, "symmetry": "Au", "relative_intensity": 0, "raman_active": false, "kinetic_energy": "C 59%, H 29%", "motion": "shifts CH₃ groups"}, {"frequency_cm-1": 82, "symmetry": "Au", "relative_intensity": 0, "raman_active": false, "kinetic_energy": "C 50%"}, {"frequency_cm-1": 83, "symmetry": "Ag", "relative_intensity": null, "raman_active": true, "kinetic_energy": "O 55%, C 19%"}, {"frequency_cm-1": 97, "symmetry": "Au", "relative_intensity": 0, "raman_active": false, "kinetic_energy": "C 42%, O 26%"}, {"frequency_cm-1": 100, "symmetry": "Ag", "relative_intensity": null, "raman_active": true, "kinetic_energy": "C 53%, O 17%, H 15%"}, {"frequency_cm-1": 104, "symmetry": "Ag", "relative_intensity": null, "raman_active": true, "kinetic_energy": "C 50%, O 26%"}, {"frequency_cm-1": 109, "symmetry": "Au", "relative_intensity": 1, "raman_active": false, "kinetic_energy": "C 47%, H 16%, O 16%"}, {"frequency_cm-1": 121, "symmetry": "Ag", "relative_intensity": null, "raman_active": true, "kinetic_energy": "H 48%, C 40%", "motion": "shifts CH₂ groups"}, {"frequency_cm-1": 128, "symmetry": "Ag", "relative_intensity": null, "raman_active": true, "kinetic_energy": "O 50%, Al 20%"}, {"frequency_cm-1": 135, "symmetry": "Au", "relative_intensity": 2, "raman_active": false, "kinetic_energy": "C 37%, F 20%"}, {"frequency_cm-1": 145, "symmetry": "Ag", "relative_intensity": null, "raman_active": true, "kinetic_energy": "F 36%, C 22%, O 21%"}, {"frequency_cm-1": 148, "symmetry": "Au", "relative_intensity": 0, "raman_active": false, "kinetic_energy": "O 38%, F 33%"}, {"frequency_cm-1": 152, "symmetry": "Au", "relative_intensity": 0, "raman_active": false, "kinetic_energy": "F 58%, O 18%"}, {"frequency_cm-1": 171, "symmetry": "Ag", "relative_intensity": null, "raman_active": true, "kinetic_energy": "F 30%, H 21%, O 19%"}, {"frequency_cm-1": 179, "symmetry": "Au", "relative_intensity": 1, "raman_active": false, "kinetic_energy": "H 34%, C 21%, F 20%"}, {"frequency_cm-1": 184, "symmetry": "Ag", "relative_intensity": null, "raman_active": true, "kinetic_energy": "O 29%, F 27%"}, {"frequency_cm-1": 202, "symmetry": "Au", "relative_intensity": 0, "raman_active": false, "kinetic_energy": "O 49%, H 31%"}, {"frequency_cm-1": 217, "symmetry": "Ag", "relative_intensity": null, "raman_active": true, "kinetic_energy": "F 27%, O 22%, H 16%"}, {"frequency_cm-1": 221, "symmetry": "Ag", "relative_intensity": null, "raman_active": true, "kinetic_energy": "H 39%, O 17%"}, {"frequency_cm-1": 226, "symmetry": "Au", "relative_intensity": 0, "raman_active": false, "kinetic_energy": "O 45%, H 35%"}, {"frequency_cm-1": 240, "symmetry": "Ag", "relative_intensity": null, "raman_active": true, "kinetic_energy": "H 37%, O 21%, C 20%"}, {"frequency_cm-1": 240, "symmetry": "Au", "relative_intensity": 0, "raman_active": false, "kinetic_energy": "O 43%, H 27%, F 18%"}, {"frequency_cm-1": 245, "symmetry": "Ag", "relative_intensity": null, "raman_active": true, "kinetic_energy": "H 52%, C 24%"}, {"frequency_cm-1": 251, "symmetry": "Au", "relative_intensity": 2, "raman_active": false, "kinetic_energy": "O 49%, H 28%"}, {"frequency_cm-1": 253, "symmetry": "Ag", "relative_intensity": null, "raman_active": true, "kinetic_energy": "C 37%, H 21%, N 18%"}, {"frequency_cm-1": 270, "symmetry": "Au", "relative_intensity": 2, "raman_active": false, "kinetic_energy": "H 63%, N 15%"}, {"frequency_cm-1": 281, "symmetry": "Ag", "relative_intensity": null, "raman_active": true, "kinetic_energy": "H 70%", "motion": "turns CH₃ groups"}, {"frequency_cm-1": 324, "symmetry": "Au", "relative_intensity": 2, "raman_active": false, "kinetic_energy": "O 54%, Al 23%, F 17%"}, {"frequency_cm-1": 346, "symmetry": "Au", "relative_intensity": 0, "raman_active": false, "kinetic_energy": "C 63%, H 29%"}, {"frequency_cm-1": 362, "symmetry": "Ag", "relative_intensity": null, "raman_active": true, "kinetic_energy": "O 66%, Al 27%"}, {"frequency_cm-1": 380, "symmetry": "Au", "relative_intensity": 1, "raman_active": false, "kinetic_energy": "C 37%, H 32%, O 23%"}, {"frequency_cm-1": 383, "symmetry": "Au", "relative_intensity": 8, "raman_active": false, "kinetic_energy": "O 57%"}, {"frequency_cm-1": 390, "symmetry": "Ag", "relative_intensity": null, "raman_active": true, "kinetic_energy": "O 49%, Al 28%"}, {"frequency_cm-1": 412, "symmetry": "Ag", "relative_intensity": null, "raman_active": true, "kinetic_energy": "C 33%, O 30%, H 25%"}, {"frequency_cm-1": 416, "symmetry": "Au", "relative_intensity": 3, "raman_active": false, "kinetic_energy": "O 73%, Al 16%"}, {"frequency_cm-1": 418, "symmetry": "Ag", "relative_intensity": null, "raman_active": true, "kinetic_energy": "O 45%, C 20%, H 16%"}, {"frequency_cm-1": 430, "symmetry": "Ag", "relative_intensity": null, "raman_active": true, "kinetic_energy": "O 57%, Al 22%"}, {"frequency_cm-1": 454, "symmetry": "Ag", "relative_intensity": null, "raman_active": true, "kinetic_energy": "C 35%, H 30%, N 21%"}, {"frequency_cm-1": 459, "symmetry": "Au", "relative_intensity": 6, "raman_active": false, "kinetic_energy": "O 36%, C 18%, H 17%"}, {"frequency_cm-1": 471, "symmetry": "Au", "relative_intensity": 10, "raman_active": false, "kinetic_energy": "C 28%, H 26%, O 24%"}, {"frequency_cm-1": 499, "symmetry": "Au", "relative_intensity": 4, "raman_active": false, "kinetic_energy": "C 44%, H 23%, O 15%"}, {"frequency_cm-1": 510, "symmetry": "Ag", "relative_intensity": null, "raman_active": true, "kinetic_energy": "O 60%"}, {"frequency_cm-1": 521, "symmetry": "Ag", "relative_intensity": null, "raman_active": true, "kinetic_energy": "C 31%, H 28%, O 19%"}, {"frequency_cm-1": 529, "symmetry": "Au", "relative_intensity": 3, "raman_active": false, "kinetic_energy": "O 57%, P 22%"}, {"frequency_cm-1": 549, "symmetry": "Ag", "relative_intensity": null, "raman_active": true, "kinetic_energy": "O 82%, P 16%"}, {"frequency_cm-1": 579, "symmetry": "Au", "relative_intensity": 15, "raman_active": false, "kinetic_energy": "O 47%, Al 44%"}, {"frequency_cm-1": 651, "symmetry": "Au", "relative_intensity": 8, "raman_active": false, "kinetic_energy": "O 47%, P 36%"}, {"frequency_cm-1": 716, "symmetry": "Ag", "relative_intensity": null, "raman_active": true, "kinetic_energy": "Al 35%, O 33%, P 31%"}, {"frequency_cm-1": 721, "symmetry": "Au", "relative_intensity": 8, "raman_active": false, "kinetic_energy": "O 40%, Al 33%, P 26%"}, {"frequency_cm-1": 746, "symmetry": "Ag", "relative_intensity": null, "raman_active": true, "kinetic_energy": "O 42%, Al 31%, P 26%"}, {"frequency_cm-1": 797, "symmetry": "Au", "relative_intensity": 0, "raman_active": false, "kinetic_energy": "H 90%", "motion": "turns CH₂ groups"}, {"frequency_cm-1": 805, "symmetry": "Au", "relative_intensity": 12, "raman_active": false, "kinetic_energy": "F 47%, Al 47%"}, {"frequency_cm-1": 808, "symmetry": "Ag", "relative_intensity": null, "raman_active": true, "kinetic_energy": "F 50%, Al 46%"}, {"frequency_cm-1": 826, "symmetry": "Au", "relative_intensity": 0, "raman_active": false, "kinetic_energy": "C 38%, N 31%, H 31%"}, {"frequency_cm-1": 844, "symmetry": "Ag", "relative_intensity": null, "raman_active": true, "kinetic_energy": "C 42%, H 29%, N 29%"}, {"frequency_cm-1": 921, "symmetry": "Ag", "relative_intensity": null, "raman_active": true, "kinetic_energy": "H 72%, C 21%"}, {"frequency_cm-1": 924, "symmetry": "Au", "relative_intensity": 0, "raman_active": false, "kinetic_energy": "C 45%, H 45%"}, {"frequency_cm-1": 941, "symmetry": "Ag", "relative_intensity": null, "raman_active": true, "kinetic_energy": "H 80%, C 17%", "motion": "turns CH₃ groups"}, {"frequency_cm-1": 942, "symmetry": "Au", "relative_intensity": 0, "raman_active": false, "kinetic_energy": "H 80%, C 19%", "motion": "turns CH₃ groups"}, {"frequency_cm-1": 953, "symmetry": "Ag", "relative_intensity": null, "raman_active": true, "kinetic_energy": "H 58%, C 34%"}, {"frequency_cm-1": 955, "symmetry": "Au", "relative_intensity": 0, "raman_active": false, "kinetic_energy": "H 68%, C 31%", "motion": "turns CH₃ groups"}, {"frequency_cm-1": 965, "symmetry": "Ag", "relative_intensity": null, "raman_active": true, "kinetic_energy": "H 64%, C 34%", "motion": "turns CH₃ groups"}, {"frequency_cm-1": 997, "symmetry": "Au", "relative_intensity": 2, "raman_active": false, "kinetic_energy": "H 74%"}, {"frequency_cm-1": 1039, "symmetry": "Ag", "relative_intensity": null, "raman_active": true, "kinetic_energy": "O 65%, P 24%", "motion": "stretches P–O"}, {"frequency_cm-1": 1043, "symmetry": "Au", "relative_intensity": 47, "raman_active": false, "kinetic_energy": "O 69%, P 25%", "motion": "stretches P–O"}, {"frequency_cm-1": 1050, "symmetry": "Ag", "relative_intensity": null, "raman_active": true, "kinetic_energy": "O 73%, P 24%", "motion": "stretches P–O"}, {"frequency_cm-1": 1054, "symmetry": "Au", "relative_intensity": 2, "raman_active": false, "kinetic_energy": "N 44%, C 41%", "motion": "stretches C–N"}, {"frequency_cm-1": 1058, "symmetry": "Ag", "relative_intensity": null, "raman_active": true, "kinetic_energy": "C 36%, O 33%, H 16%"}, {"frequency_cm-1": 1062, "symmetry": "Ag", "relative_intensity": null, "raman_active": true, "kinetic_energy": "C 42%, O 28%, H 22%"}, {"frequency_cm-1": 1068, "symmetry": "Ag", "relative_intensity": null, "raman_active": true, "kinetic_energy": "O 34%, C 29%, N 21%"}, {"frequency_cm-1": 1073, "symmetry": "Au", "relative_intensity": 14, "raman_active": false, "kinetic_energy": "O 89%", "motion": "stretches P–O"}, {"frequency_cm-1": 1091, "symmetry": "Ag", "relative_intensity": null, "raman_active": true, "kinetic_energy": "H 51%, C 43%"}, {"frequency_cm-1": 1120, "symmetry": "Au", "relative_intensity": 40, "raman_active": false, "kinetic_energy": "O 66%, P 32%", "motion": "stretches P–O"}, {"frequency_cm-1": 1128, "symmetry": "Au", "relative_intensity": 17, "raman_active": false, "kinetic_energy": "H 52%, C 23%"}, {"frequency_cm-1": 1148, "symmetry": "Au", "relative_intensity": 33, "raman_active": false, "kinetic_energy": "O 44%, P 29%, H 18%", "motion": "stretches P–O"}, {"frequency_cm-1": 1164, "symmetry": "Ag", "relative_intensity": null, "raman_active": true, "kinetic_energy": "O 48%, P 37%", "motion": "stretches P–O"}, {"frequency_cm-1": 1164, "symmetry": "Au", "relative_intensity": 1, "raman_active": false, "kinetic_energy": "C 48%, H 44%"}, {"frequency_cm-1": 1187, "symmetry": "Ag", "relative_intensity": null, "raman_active": true, "kinetic_energy": "H 47%, C 42%"}, {"frequency_cm-1": 1188, "symmetry": "Au", "relative_intensity": 1, "raman_active": false, "kinetic_energy": "H 54%, C 45%"}, {"frequency_cm-1": 1196, "symmetry": "Ag", "relative_intensity": null, "raman_active": true, "kinetic_energy": "C 49%, H 37%"}, {"frequency_cm-1": 1248, "symmetry": "Ag", "relative_intensity": null, "raman_active": true, "kinetic_energy": "H 53%, C 39%"}, {"frequency_cm-1": 1278, "symmetry": "Au", "relative_intensity": 0, "raman_active": false, "kinetic_energy": "H 72%, C 23%"}, {"frequency_cm-1": 1323, "symmetry": "Au", "relative_intensity": 0, "raman_active": false, "kinetic_energy": "H 83%", "motion": "turns CH₂ groups"}, {"frequency_cm-1": 1329, "symmetry": "Ag", "relative_intensity": null, "raman_active": true, "kinetic_energy": "H 87%", "motion": "turns CH₂ groups"}, {"frequency_cm-1": 1357, "symmetry": "Ag", "relative_intensity": null, "raman_active": true, "kinetic_energy": "H 70%, C 28%", "motion": "turns CH groups"}, {"frequency_cm-1": 1364, "symmetry": "Au", "relative_intensity": 0, "raman_active": false, "kinetic_energy": "H 71%, C 27%"}, {"frequency_cm-1": 1382, "symmetry": "Ag", "relative_intensity": null, "raman_active": true, "kinetic_energy": "H 84%"}, {"frequency_cm-1": 1385, "symmetry": "Au", "relative_intensity": 2, "raman_active": false, "kinetic_energy": "H 76%, C 18%"}, {"frequency_cm-1": 1392, "symmetry": "Au", "relative_intensity": 0, "raman_active": false, "kinetic_energy": "H 77%, C 20%"}, {"frequency_cm-1": 1393, "symmetry": "Ag", "relative_intensity": null, "raman_active": true, "kinetic_energy": "H 78%, C 22%", "motion": "bends CH₃ groups"}, {"frequency_cm-1": 1407, "symmetry": "Au", "relative_intensity": 2, "raman_active": false, "kinetic_energy": "H 81%, C 18%", "motion": "bends CH₃ groups"}, {"frequency_cm-1": 1412, "symmetry": "Ag", "relative_intensity": null, "raman_active": true, "kinetic_energy": "H 80%, C 20%", "motion": "bends CH₃ groups"}, {"frequency_cm-1": 1430, "symmetry": "Ag", "relative_intensity": null, "raman_active": true, "kinetic_energy": "H 72%, C 27%", "motion": "turns CH₂ groups"}, {"frequency_cm-1": 1458, "symmetry": "Au", "relative_intensity": 0, "raman_active": false, "kinetic_energy": "H 95%", "motion": "bends CH₃ groups"}, {"frequency_cm-1": 1462, "symmetry": "Ag", "relative_intensity": null, "raman_active": true, "kinetic_energy": "H 95%"}, {"frequency_cm-1": 1465, "symmetry": "Ag", "relative_intensity": null, "raman_active": true, "kinetic_energy": "H 94%", "motion": "bends CH₃ groups"}, {"frequency_cm-1": 1469, "symmetry": "Ag", "relative_intensity": null, "raman_active": true, "kinetic_energy": "H 94%", "motion": "bends CH₃ groups"}, {"frequency_cm-1": 1471, "symmetry": "Au", "relative_intensity": 0, "raman_active": false, "kinetic_energy": "H 96%", "motion": "bends CH₃ groups"}, {"frequency_cm-1": 1476, "symmetry": "Au", "relative_intensity": 0, "raman_active": false, "kinetic_energy": "H 95%", "motion": "bends CH₃ groups"}, {"frequency_cm-1": 1494, "symmetry": "Ag", "relative_intensity": null, "raman_active": true, "kinetic_energy": "H 94%"}, {"frequency_cm-1": 1495, "symmetry": "Au", "relative_intensity": 0, "raman_active": false, "kinetic_energy": "H 94%", "motion": "bends CH₃ groups"}, {"frequency_cm-1": 1498, "symmetry": "Ag", "relative_intensity": null, "raman_active": true, "kinetic_energy": "H 91%", "motion": "bends CH₃ groups"}, {"frequency_cm-1": 1503, "symmetry": "Ag", "relative_intensity": null, "raman_active": true, "kinetic_energy": "H 91%"}, {"frequency_cm-1": 1508, "symmetry": "Au", "relative_intensity": 1, "raman_active": false, "kinetic_energy": "H 93%", "motion": "bends CH₂ groups"}, {"frequency_cm-1": 1509, "symmetry": "Au", "relative_intensity": 5, "raman_active": false, "kinetic_energy": "H 88%", "motion": "turns NH₂ groups"}, {"frequency_cm-1": 1521, "symmetry": "Ag", "relative_intensity": null, "raman_active": true, "kinetic_energy": "H 86%", "motion": "turns NH₂ groups"}, {"frequency_cm-1": 1532, "symmetry": "Au", "relative_intensity": 1, "raman_active": false, "kinetic_energy": "H 87%", "motion": "turns NH₂ groups"}, {"frequency_cm-1": 1627, "symmetry": "Au", "relative_intensity": 2, "raman_active": false, "kinetic_energy": "H 95%", "motion": "bends NH₂ groups"}, {"frequency_cm-1": 1630, "symmetry": "Ag", "relative_intensity": null, "raman_active": true, "kinetic_energy": "H 95%", "motion": "bends NH₂ groups"}, {"frequency_cm-1": 2984, "symmetry": "Au", "relative_intensity": 100, "raman_active": false, "kinetic_energy": "H 90%", "motion": "stretches N–H antisymmetrically"}, {"frequency_cm-1": 2985, "symmetry": "Ag", "relative_intensity": null, "raman_active": true, "kinetic_energy": "H 90%", "motion": "stretches N–H antisymmetrically"}, {"frequency_cm-1": 3015, "symmetry": "Au", "relative_intensity": 0, "raman_active": false, "kinetic_energy": "H 97%", "motion": "stretches C–H symmetrically"}, {"frequency_cm-1": 3015, "symmetry": "Ag", "relative_intensity": null, "raman_active": true, "kinetic_energy": "H 97%", "motion": "stretches C–H symmetrically"}, {"frequency_cm-1": 3041, "symmetry": "Au", "relative_intensity": 33, "raman_active": false, "kinetic_energy": "H 94%", "motion": "stretches N–H symmetrically"}, {"frequency_cm-1": 3041, "symmetry": "Ag", "relative_intensity": null, "raman_active": true, "kinetic_energy": "H 95%", "motion": "stretches C–H symmetrically"}, {"frequency_cm-1": 3047, "symmetry": "Ag", "relative_intensity": null, "raman_active": true, "kinetic_energy": "H 97%", "motion": "stretches C–H symmetrically"}, {"frequency_cm-1": 3048, "symmetry": "Au", "relative_intensity": 3, "raman_active": false, "kinetic_energy": "H 97%", "motion": "stretches C–H symmetrically"}, {"frequency_cm-1": 3059, "symmetry": "Ag", "relative_intensity": null, "raman_active": true, "kinetic_energy": "H 95%", "motion": "stretches C–H symmetrically"}, {"frequency_cm-1": 3068, "symmetry": "Au", "relative_intensity": 5, "raman_active": false, "kinetic_energy": "H 94%", "motion": "stretches C–H symmetrically"}, {"frequency_cm-1": 3077, "symmetry": "Au", "relative_intensity": 10, "raman_active": false, "kinetic_energy": "H 93%", "motion": "stretches C–H"}, {"frequency_cm-1": 3077, "symmetry": "Ag", "relative_intensity": null, "raman_active": true, "kinetic_energy": "H 92%", "motion": "stretches C–H"}, {"frequency_cm-1": 3091, "symmetry": "Au", "relative_intensity": 1, "raman_active": false, "kinetic_energy": "H 91%", "motion": "stretches C–H antisymmetrically"}, {"frequency_cm-1": 3094, "symmetry": "Ag", "relative_intensity": null, "raman_active": true, "kinetic_energy": "H 91%", "motion": "stretches C–H antisymmetrically"}, {"frequency_cm-1": 3107, "symmetry": "Ag", "relative_intensity": null, "raman_active": true, "kinetic_energy": "H 90%", "motion": "stretches C–H antisymmetrically"}, {"frequency_cm-1": 3126, "symmetry": "Au", "relative_intensity": 0, "raman_active": false, "kinetic_energy": "H 90%", "motion": "stretches C–H antisymmetrically"}, {"frequency_cm-1": 3128, "symmetry": "Ag", "relative_intensity": null, "raman_active": true, "kinetic_energy": "H 91%", "motion": "stretches C–H antisymmetrically"}, {"frequency_cm-1": 3128, "symmetry": "Au", "relative_intensity": 0, "raman_active": false, "kinetic_energy": "H 91%", "motion": "stretches C–H antisymmetrically"}, {"frequency_cm-1": 3131, "symmetry": "Ag", "relative_intensity": null, "raman_active": true, "kinetic_energy": "H 91%", "motion": "stretches C–H antisymmetrically"}, {"frequency_cm-1": 3132, "symmetry": "Au", "relative_intensity": 2, "raman_active": false, "kinetic_energy": "H 91%", "motion": "stretches C–H antisymmetrically"}, {"frequency_cm-1": 3147, "symmetry": "Au", "relative_intensity": 0, "raman_active": false, "kinetic_energy": "H 91%", "motion": "stretches C–H antisymmetrically"}, {"frequency_cm-1": 3148, "symmetry": "Ag", "relative_intensity": null, "raman_active": true, "kinetic_energy": "H 91%", "motion": "stretches C–H antisymmetrically"}]}, "ground_state": {"method": "r²SCAN+rVV10", "program": "dft", "energy_above_hull_meV_per_atom": 66, "magnetic_order": "none"}, "notes_on_the_results": {"notes": ["The Born charges, as means over directions and each element's atoms, are −0.73 for N, 0.12 for H, 2.75 for Al, 0.18 for C, 3.31 for P, −1.60 for O and −0.99 for F. A line's dipole needn't follow from the mean Born charges, since their principal values run from −0.16 to 1.30 for H, from −0.24 to 0.97 for C and from −2.77 to −0.88 for O.", "The lowest vibration at Γ, at 40 cm⁻¹, is too near zero to tell whether the crystal would distort.", "The remaining notes are on the crystal's structure and ground state.", "Its volume ends 5% smaller than in the measured structure from which it began. The calculation leaves out thermal and zero-point expansion."]}, "run_times": {"this_property": ["r²SCAN+rVV10 finite-difference Γ-point phonons with their ground state (46 atoms, 30 k-points): 17 min on 16 vCPUs (Intel Xeon).", "r²SCAN DFPT permittivity and Born charges with their ground state (46 atoms, 30 k-points, further k-points of its own for the field's response): 30 s on 16 vCPUs (Intel Xeon).", "Together these used 4.7 vCPU-hours."]}}